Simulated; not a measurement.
{"formula": "Cs3WCl2F6", "space_group": "C2/m", "property": "Bader charges", "method": {"name": "r²SCAN+U (U = 3 eV on W), with Bader's analysis of the density", "program": "our DFT code", "known_error": "In our tests on over 100 crystals, our DFT code's and VASP's mean charges of an element differed by 0.01 e in the median, and by about 0.3 e at most, in perchlorates, where our DFT code's match a calculation with all the electrons."}, "notes": ["A Bader charge is not an oxidation state: in a salt it's usually smaller, and in an alloy it also counts how the atoms share the space.", "Our own script averages the atoms' charges, and gives any maximum of the density on a bond between two like atoms of a non-metal or metalloid to those atoms.", "The values leave out spin–orbit coupling.", "The remaining notes are on the crystal's structure and ground state.", "The gap in r²SCAN+U may be too narrow, but a U on Mo or W can also open a gap in a crystal that is really a metal.", "The magnetic orders were compared without spin–orbit coupling, which is strong on W, and can change which is lowest.", "r²SCAN+U can choose the wrong magnetic order, or give one to a crystal that really has none.", "A U can give moments to a compound with one d electron that really has none, as it does the metal SrVO₃, and VO₂, whose ions really pair."], "caution": "The crystal's structure or ground state is in some doubt; see the notes after the results.", "structure": {"cell": {"a": 16.821, "b": 8.341, "c": 5.092, "beta": 90.69}, "sites": [["Cs", "2a", 0, 0, 0], ["Cs", "4f", 0.25, 0.25, 0.5], ["W", "2d", 0, 0.5, 0.5], ["Cl", "4i", 0.1956, 0, 0.9935], ["F", "4i", 0.3939, 0, 0.364], ["F", "8j", 0.035, 0.3316, 0.2772]], "relaxed_in": "r²SCAN+U (U = 3 eV on W)", "starting_structure": "a calculated one from the Alexandria database"}, "values": {"mean_charges_e": {"Cs": 0.9, "W": 3.19, "Cl": -0.85, "F": -0.7}, "mean_basin_volumes_Å3": {"Cs": 38.8, "W": 9.8, "Cl": 39.2, "F": 17.6}}, "ground_state": {"method": "r²SCAN+U", "program": "our DFT code", "energy_above_hull_meV_per_atom": 52, "magnetic_order": "ferromagnetic", "kind_of_order_is_decided_in_this_method": false}, "notes_on_the_results": {"notes": ["The basins leave out 13% of the cell, where the density is under 0.001 electrons per bohr³.", "The remaining notes are on the crystal's structure and ground state.", "The magnetic order is undecided, since the lowest states are too close to rank with confidence."]}, "run_times": {"this_property": ["Our DFT code, r²SCAN+U single point with Bader charges (12 atoms, 120 k-points, spin-polarised): 53 s on 16 vCPUs (Intel Xeon)."]}}